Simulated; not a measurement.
{"formula": "Na2PmErTe4", "space_group": "P2/m", "property": "band gap", "method": {"name": "HSE06, without phonons or spin–orbit coupling, but for the values that name the coupling", "program": "our DFT code", "known_error": "In our tests on six semiconductors with 4f electrons in the core, HSE06's gap was narrower than the measured one, mostly an edge of absorption, by 0.35 eV on average and by up to 0.6."}, "notes": ["Real 4f levels can lie within the gap, and absorb light below it.", "Coordinates of k are in the reciprocal axes of the conventional cell.", "The remaining notes are on the crystal's structure and ground state.", "Pm and Er are calculated as trivalent, with their 4f electrons held in the core, so those moments and levels are left out. Their PAW files are pslibrary's, regenerated with an added f projector that was set by agreement with VASP.", "The ground state's values with spin–orbit coupling are our DFT code's without it, plus the changes that VASP finds in r²SCAN, since our DFT code can't add it with our PAW files that hold 4f electrons in the core."], "caution": "The crystal's structure or ground state is in some doubt; see the notes after the results.", "values": {"band_gap_eV": 1.73, "gap_type": "direct", "valence_top_at": "Γ", "conduction_bottom_at": "Γ", "least_direct_gap_eV": 1.73, "band_gap_with_spin_orbit_eV": 1.43, "least_direct_gap_with_spin_orbit_eV": 1.43}, "structure": {"cell": {"a": 7.662, "b": 4.424, "c": 7.855, "beta": 108.96}, "sites": [["Na", "1a", 0, 0, 0], ["Na", "1e", 0.5, 0.5, 0], ["Pm", "1f", 0, 0.5, 0.5], ["Er", "1g", 0.5, 0, 0.5], ["Te", "2m", 0.2537, 0, 0.7393], ["Te", "2n", 0.2622, 0.5, 0.2649]], "relaxed_in": "r²SCAN+rVV10", "starting_structure": "a calculated one from the Alexandria database"}, "ground_state": {"method": "r²SCAN+rVV10", "program": "our DFT code", "energy_above_hull_meV_per_atom": 4, "band_gap_eV": 1.39, "band_gap_with_spin_orbit_eV": 1.1, "magnetic_order_without_4f_moments": "none"}, "notes_on_the_results": {"notes": ["The conduction bands are as low at the zone-boundary point k = (0.5, 0.5, −0.5), to within 0.01 eV.", "The gap with spin–orbit coupling is HSE06's, less the 0.30 eV that the coupling takes from the gap in VASP's r²SCAN on this structure. That is only an estimate, and may be too wide, since VASP's band edges weren't searched for. The least direct gap with it is estimated in the same way. The coupling can't be added in our DFT code, since our PAW files with 4f electrons in the core are only scalar-relativistic.", "The remaining notes are on the crystal's structure and ground state.", "The ground state's band edges weren't searched for again with spin–orbit coupling, so its gap with that may be too wide."]}, "run_times": {"this_property": ["Our DFT code, HSE06 single point with band energies (8 atoms, 54 k-points, bands at 3 k-points): 2.8 min on 16 vCPUs (Intel Xeon)."]}}